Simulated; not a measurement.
{"formula": "Sr3Pd2Sn4", "space_group": "C2/m", "property": "electric field gradients and quadrupole couplings", "method": {"name": "r²SCAN", "program": "our DFT code", "known_error": "In our tests on 74 crystals, 83 quadrupole couplings of various elements lay typically 10% from the measured ones, and within 25% four times in five, though small ones can be far off."}, "notes": ["The gradients are for atoms at rest. Vzz is the tensor's principal value of largest size. A coupling is the size of eQVzz/h, for the isotope's tabulated quadrupole moment Q (Stone, IAEA, INDC(NDS)-0833, 2021). A site's number counts its element's sites in the structure's order.", "Spin–orbit coupling is left out, which can move the gradients at and beside Sn. In our tests it moved some heavy elements' by next to nothing, and Bi's in Bi₂Se₃ by over half.", "The gradient at Pd is what is left of large parts that cancel. In our repeats of gradients over 0.3 × 10²¹ V/m² that passed our other checks, our DFT code's and VASP's sizes differed by over a quarter at 3 of 36 sites of Pd and 12 of 55 of Pt."], "caution": "Some of these results are doubtful; see the notes after them.", "values": {"sites": {"Sr1": {"Vzz_1e21_V_per_m2": -3.03, "asymmetry": 0.81, "isotope": "87Sr", "quadrupole_coupling_size_MHz": 22.3, "highest_NQR_line_MHz": 3.52}, "Sr2": {"Vzz_1e21_V_per_m2": -2.36, "asymmetry": 0.87, "isotope": "87Sr", "quadrupole_coupling_size_MHz": 17.4, "highest_NQR_line_MHz": 2.71}, "Pd": {"Vzz_1e21_V_per_m2": 13.9, "asymmetry": 0.23, "Vzz_axis": "at 89° to its shortest bond (to Sn)", "isotope": "105Pd", "quadrupole_coupling_size_MHz": 222, "highest_NQR_line_MHz": 65.8}, "Sn1": {"Vzz_1e21_V_per_m2": -19.9, "asymmetry": 0.66}, "Sn2": {"Vzz_1e21_V_per_m2": -15.5, "asymmetry": 0.29}}}, "structure": {"cell": {"a": 11.629, "b": 4.819, "c": 9.379, "beta": 111.91}, "sites": [["Sr", "2a", 0, 0, 0], ["Sr", "4i", 0.3217, 0, 0.3696], ["Pd", "4i", 0.4043, 0, 0.7315], ["Sn", "4i", 0.0216, 0, 0.35], ["Sn", "4i", 0.2598, 0, 0.9031]], "relaxed_in": "r²SCAN", "starting_structure": "a calculated one from the Alexandria database"}, "ground_state": {"method": "r²SCAN", "program": "our DFT code", "energy_above_hull_meV_per_atom": 37, "magnetic_order": "none"}, "notes_on_the_results": {"notes": ["By Löwdin's projections, Pd's d orbitals hold 9.42 electrons, and dxy + dx²−y² − (dxz + dyz)/2 − dz² is −0.09, with z along the axis of Vzz. These counts move charge from anions to cations, so they compare only between sites with like neighbours, and to about 0.03 electron. A positive imbalance makes Vzz more positive, but uneven p orbitals, which aren't counted, often outweigh it.", "At Sr1, Sr2, Sn1 and Sn2, a coarser mesh of k-points may change the gradient by up to a quarter, or by 0.04 × 10²¹ V/m² where it is small.", "Where the asymmetry is near 1, Vzz's sign and axis say little."]}, "run_times": {"this_property": ["Our DFT code, r²SCAN single point with electric field gradients, 2 runs (9 atoms): 18 s (810 k-points) and 33 s (1,728 k-points) on 16 vCPUs (AMD EPYC).", "Our DFT code, r²SCAN single point (9 atoms, 400 k-points): 14 s on 16 vCPUs (AMD EPYC).", "Together these used 17 vCPU-minutes."]}}